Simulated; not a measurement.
{"formula": "Zr8Co2Ni", "space_group": "C2/m", "property": "altermagnetism and spin splitting", "method": {"name": "r²SCAN", "program": "dft", "known_error": "Its classing of a given order agreed with a second analysis for all 137 antiferromagnets in our tests, so it is as sure as the calculated order and structure."}, "notes": ["The remaining notes are on the crystal's structure and ground state.", "r²SCAN puts the magnetic metals Cr, Fe and Co too low in energy beside many of their compounds, so one that has been made can seem unstable, most of all where that element is among its competing phases."], "caution": "The crystal's structure or ground state is in some doubt; see the notes after the results.", "values": {"is_altermagnet": false, "largest_spin_moment_within_a_sphere_μB": 0.45}, "structure": {"cell": {"a": 16.581, "b": 4.637, "c": 5.957, "beta": 110.47}, "sites": [["Zr", "4i", 0.0911, 0, 0.4701], ["Zr", "4i", 0.1758, 0, 0.0098], ["Zr", "4i", 0.3, 0, 0.6553], ["Zr", "4i", 0.4687, 0, 0.2205], ["Co", "4i", 0.3316, 0, 0.2621], ["Ni", "2a", 0, 0, 0]], "relaxed_in": "r²SCAN", "starting_structure": "a calculated one from the Alexandria database"}, "ground_state": {"method": "r²SCAN", "program": "dft", "energy_above_hull_meV_per_atom": 88, "magnetic_order": "antiferromagnetic", "kind_of_order_is_decided_in_this_method": false}, "notes_on_the_results": {"notes": ["In the calculated order, spins are parallel out to 4.64 Å, and opposed in all of the Ni–Ni pairs at 5.96 Å and in all at 7.55 Å. The real crystal's pattern can be another.", "It isn't an altermagnet, since a translation takes one spin's atoms to the other's, which makes the two spins' bands the same at every k-point. None of the orders that were searched is one.", "The remaining notes are on the crystal's structure and ground state.", "The magnetic order is undecided, since the lowest states are too close to rank with confidence. DFT often gives a metal weak moments that the real one lacks, so this one's may not be real."]}}